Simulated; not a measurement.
{"formula": "Sc4CoPt3", "space_group": "I4/mmm", "property": "optical response and colour of a metal", "method": {"name": "r²SCAN", "program": "dft", "known_error": "In our tests on 21 metals, its reflectance near 633 nm missed the measured one by 4 percentage points in the median, but by 19 to 28 in copper, TiN and AuAl₂, and in an earlier test by 38 in VN."}, "notes": ["The spectrum is that of independent particles, without local fields or spin–orbit coupling. The free electrons' damping isn't calculated, but taken as 0.1 eV. The transitions between bands are smeared by 0.1 eV, and their lifetimes, which would smooth peaks and dips, are left out.", "A reflectance is a flat surface's at normal incidence, and the colour is that of its mirror reflection in daylight. They and ε are means over polarisations. The film is free-standing and has that mean ε, and the sunlight is AM1.5G. The sphere is far smaller than the wavelength, and a value for a range is a mean over photon energy.", "These are the figures of the magnetic order that is given, and can change much with that order. The plasma energy and colour can be far off if the moments are false.", "The lowest plasmon is taken as the first energy at which ε₁ rises through zero with an ε₂ under 2, or under 5 if that zero is sharp. The strongest peak of energy loss can lie far higher. Over 8 eV ε₁ often grazes zero, so the plasmon can be many eV wide, and another zero could have counted. Its energy hasn't been tested against measurement.", "The remaining notes are on the crystal's structure and ground state.", "r²SCAN puts the magnetic metals Cr, Fe and Co too low in energy beside many of their compounds, so one that has been made can seem unstable, most of all where that element is among its competing phases.", "r²SCAN can give a metal moments that are too large, or that the real one lacks, and can choose the wrong order."], "structure": {"cell": {"a": 4.614, "c": 13.042}, "sites": [["Sc", "8g", 0, 0.5, 0.1235], ["Co", "2a", 0, 0, 0], ["Pt", "2b", 0, 0, 0.5], ["Pt", "4e", 0, 0, 0.2385]], "relaxed_in": "r²SCAN", "starting_structure": "a guess, made by putting other elements into another crystal's structure, and relaxing or resizing it with learned potentials"}, "values": {"unscreened_plasma_energy_of_free_electrons_eV": 4.84, "least_unscreened_plasma_energy_over_polarisations_eV": 4.6, "polarisation_of_plasmon_and_onset": "none, as they are those of the mean ε", "lowest_plasmon_eV": 12.61, "interband_onset_eV": null, "reflectance_percent": {"450 nm": 34, "550 nm": 48, "633 nm": 59, "650 nm": 59}, "permittivity_at_633_nm": {"ε1": -5.8, "ε2": 13}, "interband_ε2": {"0.5 eV": 66, "0.75 eV": 35, "1 eV": 21, "1.25 eV": 22, "1.5 eV": 16, "2 eV": 12, "3 eV": 7.5, "5 eV": 13}, "plasmonic_quality_−ε1/ε2_at_633_nm": 0.44, "colour_CIELAB": {"L*": 75, "a*": 5, "b*": 16, "C*": 17}, "sunlight_absorbed_by_an_opaque_piece_percent": 41, "daylight_through_a_10_nm_film_percent": 41, "width_of_hyperbolic_range_eV": 0.0, "absorption_of_a_small_sphere_in_water_um2_per_um3": {"400 to 700 nm": 24, "700 to 1350 nm": 6.7}, "mean_interband_ε2_from_800_to_2500_nm": 29}, "ground_state": {"method": "r²SCAN", "program": "dft", "energy_above_hull_meV_per_atom": 4, "magnetic_order": "ferromagnetic"}, "notes_on_the_results": {"notes": ["The free electrons' plasma energy is 4.84 eV (5.0 across c and 4.6 along c). The mean ε₁ first rises through zero at 2.56 eV, but with an ε₂ of 8.0 that is too damped to count as a plasmon. The lowest zero that is sharp, or has little loss, is the plasmon at 12.61 eV.", "Up to 8 eV, the mean ε₂ of the transitions between bands has a local peak of 14 at 5.0 eV. It is already over 1 at 0.3 eV, the lowest energy that is looked at, so no onset is given. A clear window, in which it stays under 1 just above the plasmon, is looked for only where the plasmon lies under 5 eV.", "At 633 nm, depending on the polarisation, it reflects 58% across c and 61% along c, a contrast of 3 points.", "Between 0.5 and 5 eV, a small sphere of it in water absorbs with its most prominent peak at 2.64 eV, where its cross-section for each volume is 29 μm² per μm³ and ε is 0.17 + 7.9i for the polarisation that absorbs most. By 5 eV that cross-section has risen further, to 35. The sphere's plasmon needs ε₁ near −3.5 and a small ε₂.", "From 5.06 eV to 5.36 eV, ε₁ is negative for one polarisation and positive for another, and that is the widest of several such stretches. But to count as hyperbolic it has to be larger in size than ε₂ in both, and no such range is 0.05 eV wide. Within that stretch it comes nearest at 5.22 eV, where ε is −0.58 + 12i across c and 0.60 + 12i along c."]}, "run_times": {"this_property": ["r²SCAN single point with independent-particle optics (8 atoms, 1,024 k-points, 143 bands, k·p interpolation between the k-points, spin-polarised): 79 s on 16 vCPUs (AMD EPYC)."]}}